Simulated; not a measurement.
{"formula": "Na2MgSi5O12", "space_group": "P2/c", "property": "point defect", "of": {"defect": "Si on Mg's site"}, "method": {"name": "r²SCAN supercell at one k-point, searched from several starting structures in PBEsol, relaxed in VASP, given its energies by single points in our DFT code, corrected for its size, and set against HSE06's band edges", "program": "VASP 6.6.1 for the supercells' structures, with our DFT code for their energies, our DFT code for the band edges and the permittivity, and pydefect 0.10.1 for the correction", "known_error": "This sort of defect wasn't checked systematically, but donors' levels deeper than 0.1 eV were 0.4 eV from measured ones on average, and anion vacancies' 0.6 eV; formation energies were 0.5 eV off for Schottky and Frenkel pairs, nearly all in halides, and a like calculation of neutral oxygen vacancies was 0.8 eV off. All those tests but the oxygen vacancies' had VASP's energies for the supercells, and not our DFT code's. The cells weren't relaxed again in our DFT code, which would usually change the energies only slightly. A capture's relaxation and emission peak are more sensitive to that."}, "notes": ["Charges from +2 to 0 were calculated, in a supercell of 120 atoms whose images lie 10.1 Å apart. There, at one mean-value k-point, away from Γ, VASP relaxed eleven defect structures with PBEsol, and then, with r²SCAN, the best at each charge that the defect held. A relaxation stops, often at its first step in the second functional, once it is predicted to gain under 4 meV more in the first or 8 meV in the second, and that gain is counted. One that runs out of steps may have up to 50 meV left. The size correction (after Kumagai and Oba) uses a static permittivity of 6.5 to 7.7 by axis.", "The remaining notes are on the crystal's structure and ground state.", "The gap in r²SCAN is typically 20 to 30% too narrow, by our tests."], "caution": "Some of these results are doubtful; see the notes after them.", "values": {"host_band_gap_eV": 7.0, "stable_charges": [2, 1, 0], "further_charges_may_be_stable": true, "transition_levels": [{"charges": "+2/+1", "above_valence_band_eV": 4.32, "below_conduction_band_eV": 2.68}, {"charges": "+1/0", "above_valence_band_eV": 4.86, "below_conduction_band_eV": 2.14}], "formation_energy_with_fermi_level_at_valence_band_top_eV": {"+2": -5.07, "+1": -0.75, "0": 4.11}, "formation_energy_with_fermi_level_in_mid_gap_eV": 1.93, "growth_for_these_energies": {"favours_the_defect": "most", "chemical_potentials_from_elements_at_0_K_eV": {"Si": 0.0, "Mg": -1.75}, "in_equilibrium_with": ["the phases into which the crystal would decompose, in its place", "elemental Si", "solid SiO₂ from the Materials Project", "solid Na₂Si₂O₅ from the Materials Project", "solid Na₂Mg₂Si₆O₁₅"]}, "opposite_growth": {"chemical_potentials_from_elements_at_0_K_eV": {"Si": -6.86, "Mg": -5.18}, "in_equilibrium_with": ["the phases into which the crystal would decompose, in its place", "O₂ gas at 1000 K and 1 bar", "solid SiO₂ from the Materials Project", "solid Na₂Si₂O₅ from the Materials Project", "solid Na₂Mg₂Si₆O₁₅"], "adds_to_formation_energy_eV": 3.43}, "unpaired_electrons": {"+2": 0, "+1": 1, "0": 0}, "capture_of_a_carrier": {"charge_before": 1, "captures": "hole", "zero_phonon_line_eV": 4.32, "relaxation_energy_eV": null, "mean_phonon_energy_meV": null, "huang_rhys_factor": null, "classical_barrier_to_nonradiative_capture_eV": null, "emission_peak_if_radiative_eV": null, "emission_width_at_300_K_eV": null}}, "structure": {"cell": {"a": 5.272, "b": 8.629, "c": 9.236, "beta": 104.62}, "sites": [["Na", "2e", 0, 0.052, 0.25], ["Na", "2f", 0.5, 0.4571, 0.25], ["Mg", "2e", 0, 0.6553, 0.25], ["Si", "2f", 0.5, 0.8469, 0.25], ["Si", "4g", 0.1989, 0.3351, 0.4628], ["Si", "4g", 0.3182, 0.1515, 0.0448], ["O", "4g", 0.0854, 0.2472, 0.0924], ["O", "4g", 0.1929, 0.4942, 0.9018], ["O", "4g", 0.2606, 0.1558, 0.8621], ["O", "4g", 0.3004, 0.307, 0.6439], ["O", "4g", 0.3168, 0.0151, 0.6243], ["O", "4g", 0.3994, 0.2336, 0.3872]], "relaxed_in": "r²SCAN", "starting_structure": "a measured one from the Crystallography Open Database"}, "ground_state": {"method": "r²SCAN", "program": "our DFT code", "energy_above_hull_meV_per_atom": 13, "magnetic_order": "none"}, "notes_on_the_results": {"notes": ["Aligned by the mean electrostatic potential, HSE06's valence-band top lies 0.86 eV below r²SCAN's, and its conduction-band bottom 0.22 eV above r²SCAN's, whose gap is 5.92 eV with the supercell's settings. Unless it is said below, a deep level stays put while those edges move, so its depth changes by that edge's shift.", "The formation energies and levels are from single points in our DFT code with r²SCAN, at the same k-point, on the structures that VASP relaxed: the perfect cell's and the defect's at charges of +2, +1 and 0. The elements' energies are our DFT code's too, as the chemical potentials are. The structures, the spins, the orbitals that decide which states count and the relaxation that follows a capture are VASP's. So are r²SCAN's own gap and band edges above, and the energy by which the perfect crystal traps a carrier, which therefore compares only roughly with the energies here.", "At a charge of +2, it has 6 O at 1.74 to 2.05 Å, where Mg had 6 O at 1.99 to 2.21 Å. At a charge of +1, with one unpaired electron and 56% of the atoms' spin on one Si, it has 3 O at 1.68 to 1.78 Å, where Mg had 6 O at 1.99 to 2.21 Å (of which 3 O are now 2.44 to 2.65 Å away), and lies 0.4 Å off the site. At a charge of 0, it has 3 O at 1.77 to 2.26 Å, where Mg had 6 O at 1.99 to 2.21 Å (of which 3 O are now 2.45 to 2.72 Å away), and lies 0.3 Å off the site.", "These energies put the crystal 13 meV per atom above its competing phases of other formulas, which is within the functional's error, so it is taken as level with them, which narrows the chemical potentials' range or fixes them.", "At a charge of +1 the defect can capture a hole from the valence-band top, which frees 4.32 eV. The energy that the atoms then give to phonons is too sensitive to the small forces that were left on the initial structure, so it isn't given, and nor is what follows from it. Any error in HSE06's gap passes into these energies. The hole is taken from its band's edge, though by this method it first traps itself in this crystal, by 1.27 eV, which would lower the zero-phonon line by as much.", "No run was made at a negative charge, since the search stops where PBEsol shows no level of the defect's own for more electrons, so such a state isn't ruled out.", "O₂ is taken as no richer than at 1000 K and 1 bar, and all else is at 0 K. With the Fermi level less than 2.54 eV above the valence-band top its energy is below zero, so it would form until it had pushed the Fermi level back.", "Only the nearest neighbours are listed, so longer bonds may be left out. HSE06 often makes so wide a gap too narrow, by a few tenths of an eV or, in the widest, by over 2 eV, so levels may lie further from one edge or both than is given, and one just inside the true gap may be missed. The edges' error also passes into the formation energies of charged states, and of those with a shallow or localised carrier."]}, "run_times": {"this_property": ["Our DFT code, r²SCAN single point (40 atoms, 24 k-points): 16 s on 4 vCPUs (AMD EPYC).", "Our DFT code, HSE06 single point with band energies (40 atoms, 16 k-points, bands at 1 k-point): 2.4 min on 16 vCPUs (Intel Xeon).", "Our DFT code, r²SCAN single point with band energies (40 atoms, 54 k-points, bands at 4 k-points): 10 s on 16 vCPUs (Intel Xeon).", "Our DFT code, r²SCAN DFPT Γ-point phonons, permittivity and Born charges with their ground state (40 atoms, 24 k-points, further k-points of its own for the field's response): 1.7 min on 16 vCPUs (AMD EPYC).", "pydefect, finite-size charge corrections, 10 runs: 3 to 4 s each on 4 vCPUs (AMD EPYC), summing to 33 s.", "Our DFT code, r²SCAN single point, 4 runs (120 atoms, 1 k-point): from 28 s to 99 s (spin-polarised, charged cell) on 4 vCPUs (Intel Xeon), summing to 3.6 min.", "Its runs, timed or not, include those on the perfect crystal, and any on an element, but not those behind its hull of competing phases."]}}